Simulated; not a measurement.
{"material": "amorphous Al₈₈Hf₁₂ oxide", "nominal_atomic_percent": {"Al": 34.38, "Hf": 4.69, "O": 60.94}, "how_its_cells_were_made": "The learned potential PET-MAD-S 1.6 cooled 6 melts of about 99 atoms (starting temperature 3000 to 3400 K) at 67 to 75 K/ps, with its pressure corrected to DFT's, to 45% of their starting temperature, and then to 300 K in a few ps. VASP, in r²SCAN+rVV10 without spin, then relaxed each glass's atoms and volume at 0 K. Springs kept the hot anions from pairing. So fast a quench leaves more disorder than a real glass has, and the composition may really crystallise or unmix.", "cell": "Number 5 of 6. One cell's values scatter about the glass's.", "atoms_in_the_cell": {"Al": 34, "Hf": 4, "O": 59}, "structure": {"method": "A learned potential's quench, last relaxed in r²SCAN+rVV10 by our DFT code.", "cubic_cell_side_angstrom": 10.13, "positions_angstrom": {"Al": [[1.85, 2.99, 4.05], [3.96, 5.05, 5.62], [3.1, 5.4, 2.64], [10.07, 5.72, 9.05], [3.17, 5.86, 8.16], [7.51, 2.19, 2.62], [8.14, 1.26, 7.31], [0.48, 0.76, 5.51], [7.51, 5.42, 2.01], [4.02, 8.08, 6.23], [5.63, 3.72, 7.77], [1.54, 4.11, 0.19], [1.06, 8.13, 4.61], [8.06, 0.14, 0.17], [4.55, 3.12, 3.28], [3.1, 0.21, 4.36], [6.93, 8.44, 7.19], [8.08, 7.64, 10.07], [8.13, 6.81, 4.42], [6.84, 3.2, 5.41], [4.99, 0.8, 6.77], [8.31, 5.68, 6.83], [9.5, 3.98, 3.85], [0.53, 8.57, 0.46], [4.77, 4.32, 0.29], [8.92, 9.44, 2.84], [0.08, 3.18, 6.96], [0.43, 6.41, 2.21], [5.31, 7.19, 3.69], [3.25, 8.39, 1.82], [5.42, 7.24, 9.96], [5.99, 0.34, 3.81], [3.09, 8.98, 9.01], [0.8, 5.67, 5.7]], "Hf": [[10.07, 8.67, 7.64], [2.77, 1.84, 8.74], [8.07, 3.05, 9.91], [1.57, 1.21, 1.7]], "O": [[0.88, 0.05, 7.05], [9.21, 9.16, 9.49], [7.34, 1.08, 9.01], [2.42, 5.67, 6.43], [1.99, 1.46, 4.97], [1.19, 2.38, 0.17], [9.2, 5.25, 2.6], [4.5, 4.94, 7.32], [9.37, 1.86, 5.98], [0.42, 2.66, 2.99], [4.62, 0.82, 4.96], [8.74, 6.75, 8.38], [3.62, 7.6, 7.88], [6.67, 1.67, 6.33], [5.24, 3.76, 4.87], [0.7, 3.9, 5.14], [7.25, 3.75, 1.62], [6.18, 3.79, 9.43], [7.75, 0.5, 3.51], [4.56, 4.43, 2.04], [3.35, 3.45, 9.91], [6.87, 6.45, 0.69], [4.61, 2.3, 7.69], [7.75, 8.96, 1.29], [8.99, 5.44, 5.11], [3.01, 2.31, 2.8], [3.94, 6.94, 2.6], [5.56, 8.85, 3.51], [1.69, 5.46, 9.13], [1.27, 6.47, 3.93], [3.6, 0.11, 7.84], [8.35, 1.59, 1.15], [9.13, 7.76, 3.38], [2.91, 9.88, 2.68], [9.7, 6.96, 0.57], [1.4, 8.28, 9.04], [9.95, 4.96, 7.29], [9.63, 4.36, 10.05], [8.28, 9.58, 7.04], [4.37, 5.87, 9.71], [6.77, 6.22, 3.44], [0.24, 9.67, 4.27], [0.36, 7.43, 6.11], [1.61, 7.78, 1.65], [6.6, 8.06, 8.9], [7.1, 4.3, 6.82], [5.48, 9.14, 6.52], [1.67, 5.06, 1.7], [3.07, 4.4, 4.13], [0.1, 9.91, 1.64], [7.94, 3.18, 4.06], [5.76, 1.86, 2.86], [4.18, 8.45, 0.3], [2.73, 8.77, 5.17], [7.46, 7.14, 6.08], [1.64, 2.77, 7.53], [2.42, 0.23, 0.02], [8.97, 2.65, 8.15], [4.62, 6.7, 5.24]]}}, "density": {"method": "The volume that VASP's r²SCAN+rVV10 gave after the learned potential's quench.", "known_error": "It was 4% from the measured density (root mean square) in 45 oxide glasses and dense films.", "g_per_cm3": 4.11}, "thermal_conductivity": {"method": "Calculated by the harmonic theory of Allen and Feldman, in r²SCAN+rVV10 without spin, by our plane-wave PAW DFT code. That relaxed the cell's atoms again at its volume, to 0.003 eV/Å, and found its force constants by perturbation theory, at 500 eV and Γ. They were interpolated to 4×4×4 wavevectors, with the long-ranged forces of the Born charges. A mode's diffusivity sums its couplings to the others by the heat flux, and we gave that sum's delta function a Gaussian's standard deviation of 1.6 meV, which is four spacings of the lower half of the modes. The modes have Bose–Einstein statistics, and the structure is frozen at every temperature. Anharmonicity, the long free paths of sound waves, any electrons' heat and a film's interfaces are left out.", "known_error": "It usually reads low, and it failed its check on films. For about 55 bulk oxide glasses at room temperature, it gave a median 0.8 of the measured value, and 0.65 to 1.1 for eight in ten. About a quarter of those were measured as diffusivities, which we multiplied by our own heat capacities. For 19 oxide and nitride films the median was 0.8 too, but that range was 0.5 to 1.6, and it predicted the changes between one laboratory's films no better than assuming none. In–Zn and In–Ga–Zn oxides read 0.45 to 0.75, and no oxide of Hf or Zr could be checked. Other temperatures are nearly unchecked, and the cold values can be much lower still, as Si₃N₄'s was at 100 K.", "at_300_k_w_per_m_k": 1.35, "along_x_y_and_z_at_300_k_w_per_m_k": [1.31, 1.42, 1.33], "by_temperature_w_per_m_k": {"100 K": 0.479, "150 K": 0.785, "200 K": 1.03, "250 K": 1.22, "300 K": 1.35, "400 K": 1.53, "500 K": 1.63, "600 K": 1.7}}, "dielectric_response": {"method": "Perturbation theory in r²SCAN+rVV10 by our DFT code, on a shifted 2×2×2 mesh, with the ions' part from the harmonic modes at Γ. One soft mode can dominate that part in a cell.", "known_error": "These weren't themselves checked against measurements. In 356 oxide cells both constants were a median 2% above those of a method in VASP, whose static constant erred by about 25% against measured oxides. That one was 1.6 to 1.8 times too high for five of nine films with much La or Zr, and only 0.4 to 0.6 of the four highest measured constants, those of Nb₂O₅, SrTa₂O₆, LaLuO₃ and a bismuth borate.", "electronic_dielectric_constant": 3.02, "static_dielectric_constant": 10.1, "mean_born_charges_e": {"Al": 2.84, "Hf": 4.27, "O": -1.93}}, "run_times": ["r²SCAN+rVV10 relaxation, perturbation theory with a field and Allen–Feldman sums in our DFT code (97 atoms): 334 s on 16 vCPUs (AMD EPYC)."]}